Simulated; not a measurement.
{"formula": "SrLa2ZrO6", "space_group": "R3", "property": "relaxed structure and formation energy", "method": {"name": "r²SCAN", "program": "dft", "known_error": "On oxides and halides in our tests, it missed measured formation enthalpies by 0.07 eV per atom and volumes by 1% on average. Its competing phases and elements may have used any of our builds. Put on one zero, their energies agreed within 0.13 meV per atom in nine of ten, but about one magnetic run in fifty ended in another state."}, "notes": ["A learned potential took the relaxation's first steps, and DFT finished it. No distortion of lower symmetry was looked for, except any that an order of spins or orbitals brings, so the crystal may be unstable against one.", "The hull is built from a list of measured and predicted phases of these elements, in the same method. Most of those were relaxed by a learned potential and then loosely by DFT, which in a few left the potential's cell as it was.", "In our tests the cohesive energies of 22 transition metals missed by 0.4 eV per atom on average, and a compound carries its elements' errors in proportion.", "A label such as La1 counts that element's sites, in the structure's order.", "Our list of phases has no other structure of this formula, so none was compared.", "The gap in r²SCAN is typically 20 to 30% too narrow, by our tests."], "structure": {"cell": {"a": 6.034, "c": 15.243}, "sites": [["Sr", "3a", 0, 0, 0], ["La", "3a", 0, 0, 0.2278], ["La", "3a", 0, 0, 0.7289], ["Zr", "3a", 0, 0, 0.5096], ["O", "9b", 0.0511, 0.3382, 0.1136], ["O", "9b", 0.0652, 0.6646, 0.271]], "relaxed_in": "r²SCAN", "before_relaxation": {"source": "a calculated one from the Alexandria database", "space_group": "R3", "cell": {"a": 6.059, "c": 15.502}, "sites": [["Sr", "3a", 0, 0, 0], ["La", "3a", 0, 0, 0.2259], ["La", "3a", 0, 0, 0.7274], ["Zr", "3a", 0, 0, 0.5106], ["O", "9b", 0.0462, 0.3368, 0.1156], ["O", "9b", 0.0669, 0.6702, 0.2729]]}}, "values": {"formation_energy_eV_per_atom": -3.571, "energy_above_hull_meV_per_atom": 67, "cohesive_energy_eV_per_atom": 6.81, "band_gap_eV": 4.71, "gap_is_direct": false, "least_direct_gap_eV": 4.91, "density_g_per_cm3": 5.73, "volume_Å3_per_atom": 16.02, "magnetic_order": "none", "dimensions_of_bonding": 3, "is_polar": true, "nearest_neighbours_Å": {"Zr–O": 2.09, "La–O": 2.34, "Sr–O": 2.42}, "neighbours": {"Sr": "6 O (3 at 2.42 and 3 at 2.57 Å) [SrO₆ octahedron, angles 80 to 106°]", "La1": "6 O (3 at 2.34 and 3 at 2.58 Å)", "La2": "6 O (3 at 2.43 and 3 at 2.49 Å) [LaO₆ octahedron, angles 68 to 110°]", "Zr": "6 O (3 at 2.09 and 3 at 2.16 Å) [ZrO₆ octahedron, angles 80 to 101°]", "O1": "1 Zr at 2.09 Å, 2 La at 2.43 and 2.58 Å and 1 Sr at 2.57 Å", "O2": "1 Zr at 2.16 Å, 2 La at 2.34 and 2.49 Å and 1 Sr at 2.42 Å"}, "shortest_distances_of_other_pairs_Å": {"La–Zr": 3.34, "Sr–La": 3.47}, "lowest_mixture_of_other_formulas": [{"formula": "La2O3", "space_group": "P-3m1", "share_of_atoms": 0.5, "formation_energy_eV_per_atom": -3.683, "structure_is_from": "the Materials Project"}, {"formula": "SrZrO3", "space_group": "Pnma", "share_of_atoms": 0.5, "formation_energy_eV_per_atom": -3.592, "structure_is_from": "the Materials Project"}], "energy_above_that_mixture_meV_per_atom": 67}, "notes_on_the_results": {"notes": ["Through its 6 O, Sr shares a face with 1 La, edges with 3 La, and corners with 3 La and 6 Zr. Through its 6 O, La1 shares a face with 1 Sr, edges with 3 Zr, and corners with 3 Sr and 6 La (La–O–La 118 to 127°). Through its 6 O, La2 shares a face with 1 Zr, edges with 3 Sr, and corners with 6 La (La–O–La 118 to 127°) and 3 Zr. Through its 6 O, Zr shares a face with 1 La, edges with 3 La, and corners with 6 Sr and 3 La.", "The formation energy is relative to fcc Sr (ferromagnetic in r²SCAN, unlike the real metal; the moments lower that metal by about 8 meV per Sr atom), double hcp La, ω-Zr (lower in r²SCAN than its usual form) and O₂ molecules.", "No moments survive from a start with parallel spins.", "The band gap is indirect, from a point near k = (0.54, −0.47, 0.53) to Γ. The least direct gap lies at a point near k = (0.54, −0.47, 0.39). Here k is in the reciprocal axes of the conventional cell."]}, "run_times": {"relaxation_and_ground_state": ["The learned potential PET-MAD, first guess at the structure, which DFT may not use (10 atoms): 16 s on 4 vCPUs (AMD EPYC).", "r²SCAN single point, 2 runs (10 atoms): 14 s (4×4×4 k-mesh, spin-polarised) and 18 s (6×6×6 k-mesh) on 4 vCPUs (AMD EPYC).", "r²SCAN relaxation (10 atoms, 4×4×4 k-mesh, 5 steps): 13 s on 4 vCPUs (AMD EPYC).", "r²SCAN single point with band energies, 3 runs (10 atoms, 4×4×4 k-mesh): from 12 s (bands at 19 k-points) to 18 s (bands at 81 k-points) on 4 vCPUs (AMD EPYC), summing to 45 s.", "Together these used 7.1 vCPU-minutes."]}}